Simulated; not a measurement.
{"material": "Ge/Zn₀.₁₈₇₅Mg₀.₈₁₂₅S₀.₉₃₇₅Te₀.₀₆₂₅ on GaAs(110)", "family": "junctions between semiconductors of different families", "design": {"substrate": "GaAs", "face": "110", "first": "Ge", "second": "Zn0.1875Mg0.8125S0.9375Te0.0625"}, "junction": "Ge/Zn₀.₁₈₇₅Mg₀.₈₁₂₅S₀.₉₃₇₅Te₀.₀₆₂₅ on GaAs(110)", "substrate": "GaAs", "face": "110", "method": "VASP. Each layer is strained to the substrate's lattice and relaxed in r²SCAN+rVV10. Its band edges are HSE06's, plus the shift that spin–orbit coupling gives the valence edge in r²SCAN. A superlattice of the two, relaxed in r²SCAN, lines them up. An alloy's conduction edge is the centre of its lowest unfolded valley. Its valence edge comes from the centre of its cell's three top levels, split again by the standard three-band formula, with its parents' calculated splitting under this strain and the cell's own strength of spin–orbit coupling.", "check_against_measurements": {"summary": "Against 14 measured junctions between families, the barrier for holes missed by 0.38 eV on average and by up to 0.75. Ten have germanium or its tin alloy as one side, six of them from one laboratory, and all ten steps came out too large in size. Only two join a III–V to a II–VI, and both came out about 0.2 eV too small. The other two, with silicon and copper chloride, came out 0.6 eV too small, and silicon-rich layers were left out of these rules after that was seen. Ten were measured on (001), where the offset depends on the interface's make-up, and all were calculated on (110). Barriers for electrons missed by 0.34 on average, their changes were no better than predicting none, and the gaps weren't scored.", "properties": {"barrier for holes": {"bar": "missed, with values 0.38 eV off on average against a bar of 0.34, though its error in a change is 0.17 where predicting no change has 0.49", "least_change_taken_as_resolved": "0.65 eV"}}, "failed": {"barrier for electrons": "an error in a change of 0.34 eV, against a bar of 0.17 and 0.33 for predicting no change"}}, "limits": "The atoms are at rest and the interfaces abrupt. Each layer is taken as coherent and uniform, whether or not it could be grown so. This method's gaps are mostly too small, by up to about 0.3 eV in cubic III–V compounds, 0.5 in cubic II–VI ones and 0.9 in ZnO, so it can close a narrow gap that is really open. Real interfaces between families mix and dope each other, which is left out. Against the centre of the top levels in cells of 256 atoms, in r²SCAN without spin–orbit coupling, an alloy's valence edge was mostly within 0.04 eV, but up to 0.12 too low in alloys of very unlike anions, whose highest, partly localised level lay up to 0.18 above it. The small cell also mixes the valleys, so the conduction edge can lie 0.3 eV above the cell's lowest level, and is then uncertain by about 0.1.", "definition": "A barrier is the step in energy that a carrier meets in passing from the first layer into the second, as the mean of the superlattice's two interfaces. For electrons it is the second layer's conduction edge less the first's, and for holes the first layer's valence edge less the second's.", "barriers_eV": {"HSE06": {"electrons": 0.324, "holes": 2.466}, "HSE06 with spin–orbit coupling": {"electrons": 0.324, "holes": 2.423}}, "alignment_as_calculated": "of type I, with both carriers in the first layer, though its smaller barrier is near enough to zero for the method's error to change the type", "first_layer": {"material": "Ge", "cell": "four atoms", "unstrained_a_by_Vegards_law_A": 5.65, "mean_strain_in_plane_percent": 0.02, "strain_along_growth_axis_percent": 0.04, "mean_tensile_stress_in_plane_GPa": -0.0, "mean_bond_lengths_A": {"Ge–Ge": 2.447}, "band_gap_eV": {"HSE06": 0.806, "HSE06 with spin–orbit coupling": 0.711}, "HSE06_valleys_above_conduction_edge_eV": {"L": [0.0, 0.0, -0.0, -0.0], "Γ": [0.08], "Δ": [0.24, 0.24, 0.24], "X": [0.44, 0.44, 0.44]}, "r2SCAN_splitting_of_top_two_valence_bands_eV": 0.002, "structure_before_relaxing": {"cell_A": [[3.996, 0.0, 0.0], [0.0, 5.651, 0.0], [0.0, 0.0, 3.995]], "symbols": ["Ge", "Ge", "Ge", "Ge"], "positions_A": [[0.0, 0.0, 0.999], [0.0, 1.413, 2.996], [1.998, 2.826, 2.996], [1.998, 4.238, 0.999]]}, "structure_after_relaxing": {"cell_A": [[3.996, 0.0, 0.0], [0.0, 5.651, 0.0], [0.0, 0.0, 3.997]], "symbols": ["Ge", "Ge", "Ge", "Ge"], "positions_A": [[0.0, 0.0, 0.999], [-0.0, 1.413, 2.998], [1.998, 2.826, 2.998], [1.998, 4.238, 0.999]]}}, "second_layer": {"material": "Zn0.1875Mg0.8125S0.9375Te0.0625", "cell": "one special quasirandom structure of 32 atoms", "unstrained_a_by_Vegards_law_A": 5.644, "mean_strain_in_plane_percent": 0.12, "strain_along_growth_axis_percent": 0.06, "mean_tensile_stress_in_plane_GPa": 0.3, "mean_bond_lengths_A": {"Mg–S": 2.451, "Mg–Te": 2.695, "Zn–S": 2.362, "Zn–Te": 2.577}, "band_gap_eV": {"HSE06": 3.596, "HSE06 with spin–orbit coupling": 3.458}, "HSE06_valleys_above_conduction_edge_eV": {"Γ": [0.0], "X": [0.52, 0.5, 0.5], "Δ": [0.71, 0.69, 0.69], "L": [1.58, 1.58, 1.6, 1.6]}, "splitting_of_top_two_valence_bands_from_its_parents_under_this_strain_eV": 0.008, "small_cells_own_highest_level_above_the_valence_edge_eV": 0.1, "structure_before_relaxing": {"cell_A": [[7.992, 0.0, 0.0], [0.0, 11.302, 0.0], [0.0, 0.0, 7.976]], "symbols": ["Zn", "S", "Mg", "S", "Mg", "Te", "Mg", "S", "Mg", "S", "Mg", "S", "Mg", "S", "Mg", "S", "Mg", "S", "Zn", "S", "Mg", "S", "Mg", "S", "Mg", "S", "Zn", "S", "Mg", "S", "Mg", "S"], "positions_A": [[0.0, 0.0, 0.997], [0.0, 1.413, 2.991], [1.998, 2.826, 2.991], [1.998, 4.238, 0.997], [0.0, 0.0, 4.985], [0.0, 1.413, 6.979], [1.998, 2.826, 6.979], [1.998, 4.238, 4.985], [0.0, 5.651, 0.997], [0.0, 7.064, 2.991], [1.998, 8.476, 2.991], [1.998, 9.889, 0.997], [0.0, 5.651, 4.985], [0.0, 7.064, 6.979], [1.998, 8.476, 6.979], [1.998, 9.889, 4.985], [3.996, 0.0, 0.997], [3.996, 1.413, 2.991], [5.994, 2.826, 2.991], [5.994, 4.238, 0.997], [3.996, 0.0, 4.985], [3.996, 1.413, 6.979], [5.994, 2.826, 6.979], [5.994, 4.238, 4.985], [3.996, 5.651, 0.997], [3.996, 7.064, 2.991], [5.994, 8.476, 2.991], [5.994, 9.889, 0.997], [3.996, 5.651, 4.985], [3.996, 7.064, 6.979], [5.994, 8.476, 6.979], [5.994, 9.889, 4.985]]}, "structure_after_relaxing": {"cell_A": [[7.992, 0.0, 0.0], [0.0, 11.302, 0.0], [0.0, 0.0, 7.987]], "symbols": ["Zn", "S", "Mg", "S", "Mg", "Te", "Mg", "S", "Mg", "S", "Mg", "S", "Mg", "S", "Mg", "S", "Mg", "S", "Zn", "S", "Mg", "S", "Mg", "S", "Mg", "S", "Zn", "S", "Mg", "S", "Mg", "S"], "positions_A": [[-0.03, -0.125, 1.162], [-0.055, 1.413, 2.947], [1.997, 2.803, 2.968], [2.033, 4.302, 1.026], [-0.009, -0.194, 4.776], [-0.019, 1.318, 7.013], [2.117, 2.967, 6.968], [1.993, 4.294, 4.929], [-0.001, 5.673, 1.026], [-0.065, 7.122, 2.997], [2.001, 8.449, 2.972], [1.974, 9.921, 1.043], [-0.039, 5.67, 4.971], [0.0, 7.06, 6.994], [1.996, 8.501, 7.014], [2.057, 9.843, 4.962], [4.019, 0.019, 1.034], [4.062, 1.469, 3.006], [6.007, 2.809, 2.995], [6.002, 4.228, 1.096], [4.028, 0.009, 4.975], [3.98, 1.4, 6.995], [5.838, 2.949, 7.006], [5.969, 4.218, 4.91], [4.049, 5.681, 1.031], [4.046, 7.115, 2.986], [5.969, 8.447, 2.993], [6.015, 9.845, 1.099], [4.0, 5.684, 4.958], [4.006, 7.065, 6.999], [6.005, 8.49, 7.014], [5.954, 9.781, 4.922]]}}, "superlattice_before_relaxing": {"cell_A": [[7.992, 0.0, 0.0], [0.0, 11.302, 0.0], [0.0, 0.0, 31.961]], "symbols": ["Ge", "Ge", "Ge", "Ge", "Ge", "Ge", "Ge", "Ge", "Ge", "Ge", "Ge", "Ge", "Ge", "Ge", "Ge", "Ge", "Ge", "Ge", "Ge", "Ge", "Ge", "Ge", "Ge", "Ge", "Ge", "Ge", "Ge", "Ge", "Ge", "Ge", "Ge", "Ge", "Ge", "Ge", "Ge", "Ge", "Ge", "Ge", "Ge", "Ge", "Ge", "Ge", "Ge", "Ge", "Ge", "Ge", "Ge", "Ge", "Ge", "Ge", "Ge", "Ge", "Ge", "Ge", "Ge", "Ge", "Ge", "Ge", "Ge", "Ge", "Ge", "Ge", "Ge", "Ge", "Zn", "S", "Mg", "S", "Mg", "Te", "Mg", "S", "Mg", "S", "Mg", "S", "Mg", "S", "Mg", "S", "Mg", "S", "Zn", "S", "Mg", "S", "Mg", "S", "Mg", "S", "Zn", "S", "Mg", "S", "Mg", "S", "Zn", "S", "Mg", "S", "Mg", "Te", "Mg", "S", "Mg", "S", "Mg", "S", "Mg", "S", "Mg", "S", "Mg", "S", "Zn", "S", "Mg", "S", "Mg", "S", "Mg", "S", "Zn", "S", "Mg", "S", "Mg", "S"], "positions_A": [[0.0, 0.0, 0.999], [0.0, 1.413, 2.998], [1.998, 2.826, 2.998], [1.998, 4.238, 0.999], [0.0, 0.0, 4.996], [0.0, 1.413, 6.994], [1.998, 2.826, 6.994], [1.998, 4.238, 4.996], [0.0, 0.0, 8.993], [0.0, 1.413, 10.991], [1.998, 2.826, 10.991], [1.998, 4.238, 8.993], [0.0, 0.0, 12.99], [0.0, 1.413, 14.988], [1.998, 2.826, 14.988], [1.998, 4.238, 12.99], [0.0, 5.651, 0.999], [0.0, 7.064, 2.998], [1.998, 8.477, 2.998], [1.998, 9.889, 0.999], [0.0, 5.651, 4.996], [0.0, 7.064, 6.994], [1.998, 8.477, 6.994], [1.998, 9.889, 4.996], [0.0, 5.651, 8.993], [0.0, 7.064, 10.991], [1.998, 8.477, 10.991], [1.998, 9.889, 8.993], [0.0, 5.651, 12.99], [0.0, 7.064, 14.988], [1.998, 8.477, 14.988], [1.998, 9.889, 12.99], [3.996, 0.0, 0.999], [3.996, 1.413, 2.998], [5.994, 2.826, 2.998], [5.994, 4.238, 0.999], [3.996, 0.0, 4.996], [3.996, 1.413, 6.994], [5.994, 2.826, 6.994], [5.994, 4.238, 4.996], [3.996, 0.0, 8.993], [3.996, 1.413, 10.991], [5.994, 2.826, 10.991], [5.994, 4.238, 8.993], [3.996, 0.0, 12.99], [3.996, 1.413, 14.988], [5.994, 2.826, 14.988], [5.994, 4.238, 12.99], [3.996, 5.651, 0.999], [3.996, 7.064, 2.998], [5.994, 8.477, 2.998], [5.994, 9.889, 0.999], [3.996, 5.651, 4.996], [3.996, 7.064, 6.994], [5.994, 8.477, 6.994], [5.994, 9.889, 4.996], [3.996, 5.651, 8.993], [3.996, 7.064, 10.991], [5.994, 8.477, 10.991], [5.994, 9.889, 8.993], [3.996, 5.651, 12.99], [3.996, 7.064, 14.988], [5.994, 8.477, 14.988], [5.994, 9.889, 12.99], [7.962, 11.177, 17.149], [7.936, 1.413, 18.934], [1.997, 2.803, 18.956], [2.033, 4.302, 17.013], [7.983, 11.108, 20.763], [7.973, 1.318, 23.001], [2.117, 2.967, 22.956], [1.993, 4.294, 20.916], [7.991, 5.673, 17.013], [7.926, 7.122, 18.985], [2.001, 8.449, 18.96], [1.974, 9.921, 17.03], [7.953, 5.67, 20.959], [0.0, 7.06, 22.982], [1.996, 8.501, 23.001], [2.057, 9.843, 20.949], [4.019, 0.019, 17.022], [4.062, 1.469, 18.993], [6.007, 2.809, 18.982], [6.002, 4.228, 17.084], [4.028, 0.009, 20.963], [3.98, 1.4, 22.982], [5.838, 2.949, 22.993], [5.969, 4.218, 20.898], [4.049, 5.681, 17.019], [4.046, 7.115, 18.973], [5.969, 8.447, 18.981], [6.015, 9.845, 17.086], [4.0, 5.684, 20.946], [4.006, 7.065, 22.986], [6.005, 8.49, 23.002], [5.954, 9.781, 20.909], [7.962, 11.177, 25.136], [7.936, 1.413, 26.921], [1.997, 2.803, 26.943], [2.033, 4.302, 25.0], [7.983, 11.108, 28.75], [7.973, 1.318, 30.987], [2.117, 2.967, 30.942], [1.993, 4.294, 28.903], [7.991, 5.673, 25.0], [7.926, 7.122, 26.972], [2.001, 8.449, 26.947], [1.974, 9.921, 25.017], [7.953, 5.67, 28.946], [0.0, 7.06, 30.968], [1.996, 8.501, 30.988], [2.057, 9.843, 28.936], [4.019, 0.019, 25.008], [4.062, 1.469, 26.98], [6.007, 2.809, 26.969], [6.002, 4.228, 25.07], [4.028, 0.009, 28.95], [3.98, 1.4, 30.969], [5.838, 2.949, 30.98], [5.969, 4.218, 28.884], [4.049, 5.681, 25.005], [4.046, 7.115, 26.96], [5.969, 8.447, 26.967], [6.015, 9.845, 25.073], [4.0, 5.684, 28.932], [4.006, 7.065, 30.973], [6.005, 8.49, 30.989], [5.954, 9.781, 28.896]]}, "superlattice_after_relaxing": {"cell_A": [[7.992, 0.0, 0.0], [0.0, 11.302, 0.0], [0.0, 0.0, 31.961]], "symbols": ["Ge", "Ge", "Ge", "Ge", "Ge", "Ge", "Ge", "Ge", "Ge", "Ge", "Ge", "Ge", "Ge", "Ge", "Ge", "Ge", "Ge", "Ge", "Ge", "Ge", "Ge", "Ge", "Ge", "Ge", "Ge", "Ge", "Ge", "Ge", "Ge", "Ge", "Ge", "Ge", "Ge", "Ge", "Ge", "Ge", "Ge", "Ge", "Ge", "Ge", "Ge", "Ge", "Ge", "Ge", "Ge", "Ge", "Ge", "Ge", "Ge", "Ge", "Ge", "Ge", "Ge", "Ge", "Ge", "Ge", "Ge", "Ge", "Ge", "Ge", "Ge", "Ge", "Ge", "Ge", "Zn", "S", "Mg", "S", "Mg", "Te", "Mg", "S", "Mg", "S", "Mg", "S", "Mg", "S", "Mg", "S", "Mg", "S", "Zn", "S", "Mg", "S", "Mg", "S", "Mg", "S", "Zn", "S", "Mg", "S", "Mg", "S", "Zn", "S", "Mg", "S", "Mg", "Te", "Mg", "S", "Mg", "S", "Mg", "S", "Mg", "S", "Mg", "S", "Mg", "S", "Zn", "S", "Mg", "S", "Mg", "S", "Mg", "S", "Zn", "S", "Mg", "S", "Mg", "S"], "positions_A": [[0.002, 0.002, 1.256], [-0.001, 1.669, 3.043], [1.995, 3.089, 3.025], [2.023, 4.375, 0.946], [-0.002, 0.257, 5.044], [-0.003, 1.657, 7.041], [1.993, 3.068, 7.049], [1.989, 4.467, 5.044], [-0.003, 0.238, 9.028], [-0.002, 1.664, 11.009], [1.999, 3.073, 11.045], [1.997, 4.489, 9.042], [0.0, 0.248, 12.989], [-0.008, 1.487, 15.079], [1.999, 2.892, 14.929], [1.993, 4.495, 13.052], [-0.001, 5.742, 1.112], [-0.002, 7.329, 3.003], [2.005, 8.734, 3.067], [2.008, 9.951, 0.963], [-0.003, 5.888, 4.998], [-0.003, 7.31, 7.0], [1.997, 8.723, 7.046], [1.991, 10.141, 5.056], [-0.003, 5.899, 9.001], [-0.002, 7.302, 11.002], [2.0, 8.709, 11.045], [1.998, 10.13, 9.049], [0.001, 5.919, 13.013], [0.001, 7.167, 15.105], [1.988, 8.586, 14.929], [2.001, 10.148, 13.033], [3.993, 0.073, 1.132], [3.994, 1.678, 2.997], [5.994, 3.088, 3.018], [5.966, 4.378, 0.937], [3.994, 0.245, 5.001], [3.994, 1.659, 7.005], [5.993, 3.068, 7.049], [5.998, 4.466, 5.041], [3.994, 0.245, 9.005], [3.995, 1.658, 11.0], [5.989, 3.074, 11.055], [5.991, 4.487, 9.046], [3.993, 0.266, 13.002], [3.994, 1.49, 15.11], [5.984, 2.891, 14.936], [5.995, 4.505, 13.063], [3.994, 5.789, 1.168], [3.994, 7.337, 3.062], [5.983, 8.735, 3.061], [5.983, 9.958, 0.956], [3.994, 5.867, 5.023], [3.994, 7.307, 7.011], [5.991, 8.723, 7.046], [5.997, 10.14, 5.054], [3.994, 5.899, 9.012], [3.993, 7.291, 11.016], [5.987, 8.708, 11.055], [5.988, 10.128, 9.053], [3.991, 5.921, 13.036], [3.996, 7.192, 15.124], [6.006, 8.578, 14.939], [5.989, 10.152, 13.047], [7.964, 11.243, 16.921], [7.944, 1.216, 18.929], [2.001, 2.567, 18.978], [1.997, 4.065, 17.014], [7.981, 10.884, 20.718], [7.993, 1.108, 22.948], [2.147, 2.744, 22.926], [2.033, 4.095, 20.894], [7.964, 5.473, 17.065], [7.945, 6.902, 19.037], [2.001, 8.235, 18.893], [1.926, 9.809, 16.989], [7.977, 5.434, 20.982], [0.002, 6.828, 22.982], [1.985, 8.267, 22.944], [2.049, 9.613, 20.893], [4.033, -0.182, 17.084], [4.058, 1.243, 19.069], [6.01, 2.551, 18.986], [6.0, 3.985, 17.074], [4.023, -0.243, 20.993], [3.991, 1.166, 22.988], [5.843, 2.716, 22.924], [5.977, 4.021, 20.857], [4.029, 5.458, 17.045], [4.062, 6.928, 18.978], [6.01, 8.237, 18.921], [6.081, 9.726, 17.052], [4.03, 5.506, 20.94], [4.007, 6.86, 22.977], [6.019, 8.254, 22.951], [5.959, 9.56, 20.867], [7.968, 10.959, 25.081], [7.927, 1.189, 26.879], [1.989, 2.577, 26.869], [2.018, 4.082, 24.949], [7.967, 10.888, 28.712], [7.991, 1.239, 30.888], [2.188, 2.831, 30.851], [2.023, 4.094, 28.785], [7.965, 5.425, 24.983], [7.93, 6.879, 26.953], [1.994, 8.217, 26.884], [1.971, 9.686, 24.956], [7.965, 5.409, 28.919], [-0.003, 6.86, 30.937], [1.995, 8.309, 30.905], [2.033, 9.625, 28.845], [4.018, -0.23, 24.998], [4.041, 1.225, 26.966], [5.981, 2.567, 26.865], [5.969, 4.003, 24.989], [4.019, -0.257, 28.925], [3.992, 1.188, 30.94], [5.801, 2.816, 30.846], [5.969, 4.01, 28.739], [4.019, 5.466, 24.986], [4.048, 6.909, 26.932], [5.987, 8.221, 26.882], [6.024, 9.623, 25.003], [4.024, 5.472, 28.89], [3.998, 6.866, 30.96], [5.996, 8.304, 30.902], [5.955, 9.555, 28.8]]}, "run_times": ["r²SCAN+rVV10 relaxation of a strained layer in VASP, 2 runs (4 to 32 atoms): 121 to 4,347 s each on 16 vCPUs (AMD EPYC).", "r²SCAN and HSE06 levels of a strained layer in VASP, 2 runs (4 to 32 atoms): 413 to 1,277 s each on 16 vCPUs (AMD EPYC).", "r²SCAN levels of a strained layer, without and with spin–orbit coupling, in VASP, 2 runs (4 to 32 atoms): 45 to 638 s each on 16 vCPUs (AMD EPYC).", "r²SCAN relaxation of the superlattice in VASP (128 atoms): 3,941 s on 60 vCPUs (AMD EPYC)."]}